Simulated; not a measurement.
{"material": "amorphous Ge₅₀Ga₁₆S₃₄", "nominal_atomic_percent": {"Ga": 16.0, "Ge": 50.0, "S": 34.0}, "how_its_cells_were_made": "A learned potential (a NEP) cooled 6 melts of about 100 atoms (starting temperature 1200 K) at 0.7 K/ps, under 0.3 GPa, and another, PET-MAD, annealed them. VASP, in r²SCAN+rVV10 without spin, then relaxed each glass's atoms and volume at 0 K. The melts were cooled under a load, which was chosen to bring six trial glasses near their measured densities. So fast a quench leaves more disorder than a real glass has, and the composition may really crystallise or unmix.", "cells": 6, "density": {"method": "The volume that VASP's r²SCAN+rVV10 gave after the learned potential's quench.", "known_error": "It was about 4% under the measured density in 32 chalcogenide glasses and films.", "g_per_cm3": 4.29}, "thermal_conductivity": {"method": "Calculated by the harmonic theory of Allen and Feldman, in r²SCAN+rVV10 without spin, by our plane-wave PAW DFT code. That relaxed each cell's atoms again at its volume, to 0.003 eV/Å, and found its force constants by perturbation theory, at 420 eV and Γ. They were interpolated to 4×4×4 wavevectors, with the long-ranged forces of the Born charges. Those forces are left out in cells 1, 2 and 3, where the filled and empty levels at that k-point, which may be a defect's, lie within 0.5 eV, and the levels there are smeared by 0.05 eV. A mode's diffusivity sums its couplings to the others by the heat flux, and we gave that sum's delta function a Gaussian's standard deviation of 0.61 to 0.63 meV, which is four spacings of the lower half of the modes. The modes have Bose–Einstein statistics, and the structure is frozen at every temperature. Anharmonicity, the long free paths of sound waves, any electrons' heat and a film's interfaces are left out.", "known_error": "It usually reads low, and it failed its check on changes. For about 35 chalcogenide glasses and films at room temperature, it gave a median of about 0.75 of the measured value, and 0.6 to 1.15 for eight in ten. Most bulk selenides read about 0.7, as did Ge₂Sb₂Te₅, the best-measured film, while one laboratory's films and two Te-rich glasses mostly read high. It followed the changes among bulk Ge–Ga–Se glasses, but among like tellurides it did worse than assuming none. Other temperatures are unchecked, and many such glasses soften or crystallise below 600 K.", "numerical_tests": "In tests on about ten chalcogenide cells, another k-point moved the value at 300 K by up to 4%, and the recommended 500 eV by about 1% at most. Leaving out the Born charges' forces lowered it by 2 to 6%. VASP's force constants, with our own sum, gave 7% more in one cell. Twice the atoms moved GeSe₂'s by −1 ± 3%.", "cautions": ["Some of these results are doubtful; see the notes after them."], "at_300_k_w_per_m_k": 0.319, "its_standard_error_over_the_cells": 0.004, "by_cell_at_300_k_w_per_m_k": {"1": 0.302, "2": 0.318, "3": 0.334, "4": 0.318, "5": 0.321, "6": 0.319}, "thermal_diffusivity_at_300_k_mm2_per_s": 0.19, "by_temperature_w_per_m_k": {"100 K": 0.259, "150 K": 0.291, "200 K": 0.306, "250 K": 0.314, "300 K": 0.319, "400 K": 0.324, "500 K": 0.326, "600 K": 0.327}, "notes_on_the_results": {"cautions": ["In cell 4, halving or doubling the Gaussian changes the value at 100 K by 11%."]}}, "minimum_thermal_conductivity": {"method": "Cahill and Pohl's formula, for comparison, with the speeds of sound from Voigt's averages of VASP's r²SCAN+rVV10 elastic constants. For those a learned potential proposed how the ions follow a strain.", "known_error": "It reads high. For about 35 chalcogenides, the value at 300 K was a median 1.3 times the measured one, and 1.1 to 2.1 for eight in ten. Such cells' Young's moduli average about 14% under the measured ones, so the speeds are probably a little low.", "longitudinal_and_transverse_speeds_km_per_s": [4.27, 2.49], "at_300_k_w_per_m_k": 0.61, "at_high_temperature_w_per_m_k": 0.64}, "thermodynamics": {"method": "Our harmonic sums over the same r²SCAN+rVV10 modes of our DFT code, at constant volume.", "known_error": "They weren't checked against measurements. They leave out anharmonicity, expansion, the glass transition and the configurational entropy.", "heat_capacity_j_per_g_k": {"100 K": 0.242, "150 K": 0.315, "200 K": 0.355, "250 K": 0.378, "300 K": 0.392, "400 K": 0.406, "500 K": 0.414, "600 K": 0.418}, "vibrational_entropy_at_300_k_j_per_k_and_mole_of_atoms": 32.3, "zero_point_energy_mev_per_atom": 35.9}, "vibrations": {"method": "Our sums over the same harmonic r²SCAN+rVV10 modes and Allen–Feldman diffusivities of our DFT code, with the cells pooled. A participation ratio is 1 where all atoms share a mode's energy equally.", "known_error": "They weren't checked against measurements. In four cells of various glasses, VASP's wavenumbers agreed within about 5 cm⁻¹ (root mean square). So small a cell describes the lowest band poorly, and overstates a localised mode's participation ratio.", "columns": ["per cent of the modes", "their mean diffusivity in mm²/s", "per cent of the conductivity at 300 K", "their mean participation ratio at Γ", "per cent of the infrared intensity at Γ, by the Born charges of cells 4, 5 and 6"], "by_wavenumber_per_cm": {"0 to 50": [3.9, 0.796, 17.9, 0.4, 0.8], "50 to 100": [22.3, 0.32, 40.7, 0.49, 4.6], "100 to 150": [16.0, 0.214, 19.1, 0.41, 7.2], "150 to 200": [10.5, 0.158, 9.0, 0.34, 6.0], "200 to 250": [12.7, 0.09, 6.0, 0.3, 10.4], "250 to 300": [15.8, 0.053, 4.2, 0.22, 20.1], "300 to 350": [11.6, 0.045, 2.5, 0.13, 34.0], "350 to 400": [6.7, 0.025, 0.8, 0.07, 14.8], "400 to 450": [0.5, 0.002, 0.0, 0.02, 2.1]}}, "dielectric_response": {"method": "Perturbation theory in r²SCAN+rVV10 by our DFT code, on one shifted k-point, with the ions' part from the harmonic modes at Γ. One soft mode can dominate that part in a cell, so these are medians over cells 4, 5 and 6.", "known_error": "These weren't checked against measurements, and defect levels in a quenched cell's gap can inflate them. In 99 chalcogenide cells the electronic constant was a median 6% above that of a method in VASP, and the static one 9%. In cells 4, 5 and 6, the program warned that the k-points may be too few for this response.", "electronic_dielectric_constant": 15.8, "static_dielectric_constant": 23.6, "mean_born_charges_e": {"Ga": 2.63, "Ge": 0.77, "S": -2.36}}, "run_times": ["r²SCAN+rVV10 relaxation, perturbation theory and Allen–Feldman sums in our DFT code, 3 runs (100 atoms): 628 to 843 s each on 16 vCPUs (AMD EPYC).", "r²SCAN+rVV10 relaxation, perturbation theory with a field and Allen–Feldman sums in our DFT code, 3 runs (100 atoms): 766 to 915 s each on 16 vCPUs (AMD EPYC)."]}